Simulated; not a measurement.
{"formula": "Ce3Rh2Si2", "space_group": "Pbcm", "property": "orbital make-up of the electronic states", "method": {"name": "r²SCAN, with Löwdin's projections of the states", "program": "our DFT code", "known_error": "In our tests on 61 crystals, our DFT code and VASP agreed within 0.05 eV on a centre and 1 point on a share nine times in ten, but another choice of orbitals often changes a share by 10 to 60% of itself, and typically moves a centre by 0.1 eV, or by 0.3 for an early metal's d and 0.7 for a metal's p."}, "notes": ["Our DFT code projects the states on free atoms' orbitals, made orthogonal by Löwdin's method, and our own script averages over energy, so counts and shares are approximate.", "A shell's centre is the mean energy of the middle 80% of its filled states, over all its element's atoms, and its marks are the means around their 10% and 90% points. Its count includes its share of the bonds, so a formally empty shell has one too.", "Energies are from the Fermi level, and states are counted down to −12 eV, or −17 for Ce 5d and Si 3p. A shell may have gaps between its marks, so its centre is a mean and needn't be a level. Weight in a distant band can pull a mark far out, and the centre too.", "Densities of states are of both spins, and are converged to about 5%, except beside narrow peaks and in dips. Those at the Fermi level are averaged over about 0.1 eV, so beside a steep edge they take in its tail.", "The rest of the states lies in shells that aren't named, such as most elements' outer s, or in no orbital, as between the atoms. Most metals' empty p shells aren't projected on, so their neighbours' counts and shares take in part of that weight.", "The d shell of Ce is wide enough to take in part of the neighbours' states, so its weight in the filled states and at the Fermi level can be too high.", "These states are calculated without spin–orbit coupling, which would split Ce 4f.", "The remaining notes are on the crystal's structure and ground state.", "r²SCAN leaves the 4f electron of trivalent Ce at the Fermi level, which can make an insulator a metal. A partly filled 4f shell has several states in r²SCAN, and a calculation can end in one that is up to 0.1 eV per atom above the lowest.", "r²SCAN can give a metal moments that are too large, or that the real one lacks, and can choose the wrong order."], "values": {"filled_shells": {"Ce 5d": {"electrons_per_atom": 2.2, "centre_eV": -2.35, "lower_mark_eV": -5.9, "upper_mark_eV": -0.4}, "Ce 4f": {"electrons_per_atom": 1.1, "centre_eV": -0.49, "lower_mark_eV": -2.3, "upper_mark_eV": -0.1}, "Rh 4d": {"electrons_per_atom": 8.3, "centre_eV": -2.86, "lower_mark_eV": -4.3, "upper_mark_eV": -1.4}, "Si 3p": {"electrons_per_atom": 2.8, "centre_eV": -2.56, "lower_mark_eV": -4.5, "upper_mark_eV": -0.7}}, "states_at_the_fermi_level_per_eV_per_atom": 1.03, "mean_states_per_eV_per_atom_in_ranges_from_the_fermi_level": {"−1.5 to 0 eV": 0.87, "−0.3 to 0 eV": 1.39, "0 to 0.3 eV": 0.97, "0 to 1.5 eV": 3.21}, "shares_at_the_fermi_level_percent": {"Ce 4f": 63, "Ce 5d": 19, "Rh 4d": 7, "Si 3p": 6, "the rest": 4}, "states_at_the_fermi_level_per_eV_per_atom_of_its_element": {"Ce 5d": 0.46, "Ce 4f": 1.51, "Rh 4d": 0.25, "Si 3p": 0.22}}, "structure": {"cell": {"a": 5.644, "b": 7.991, "c": 13.157}, "sites": [["Ce", "4d", 0.1434, 0.2479, 0.25], ["Ce", "8e", 0.3552, 0.6064, 0.5989], ["Rh", "8e", 0.1234, 0.537, 0.0909], ["Si", "4c", 0.1412, 0.25, 0], ["Si", "4d", 0.3491, 0.6017, 0.25]], "relaxed_in": "r²SCAN", "starting_structure": "a calculated one from the Materials Project"}, "ground_state": {"method": "r²SCAN", "program": "our DFT code", "energy_above_hull_meV_per_atom": 0, "magnetic_order": "antiferromagnetic"}, "notes_on_the_results": {"notes": ["Within 1.5 eV of the Fermi level the density of states, per eV and atom and averaged over about 0.1 eV, is highest (5.79) at +1.45 eV. Within 1.5 eV of the Fermi level it is lowest (0.46) at −0.65 eV."]}, "run_times": {"this_property": ["Our DFT code, r²SCAN single point with density of states, with its SCF unconverged (28 atoms, 105 k-points, 540-point k-mesh for the density of states, spin-polarised): 13 min on 16 vCPUs (AMD EPYC).", "Our DFT code, r²SCAN single point with density of states (28 atoms, 105 k-points, 540-point k-mesh for the density of states, spin-polarised): 20 min on 32 vCPUs (AMD EPYC).", "Together these used 14 vCPU-hours."]}}